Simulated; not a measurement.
{"formula": "Ba2SiTe4", "space_group": "P2_1/m", "property": "orbital make-up of the electronic states", "method": {"name": "r²SCAN+rVV10, with Löwdin's projections of the states", "program": "our DFT code", "known_error": "In our tests on 61 crystals, our DFT code and VASP agreed within 0.05 eV on a centre and 1 point on a share nine times in ten, but another choice of orbitals often changes a share by 10 to 60% of itself, and typically moves a centre by 0.1 eV, or by 0.3 for an early metal's d and 0.7 for a metal's p."}, "notes": ["Our DFT code projects the states on free atoms' orbitals, made orthogonal by Löwdin's method, and our own script averages over energy, so counts and shares are approximate.", "A shell's centre is the mean energy of the middle 80% of its filled states, over all its element's atoms, and its marks are the means around their 10% and 90% points. Its count includes its share of the bonds, so a formally empty shell has one too.", "Energies are from the valence-band top, and states are counted down to −17 eV. A shell may have gaps between its marks, so its centre is a mean and needn't be a level. Weight in a distant band can pull a mark far out, and the centre too.", "The shares of the highest filled and the lowest empty state are means over any states that are degenerate with them. Those within 0.3 eV can differ, since a flatter band nearby can outweigh that state.", "The empty d shell of Ba is projected on for the shares, and not for the counts.", "The d shell of Ba is wide enough to take in part of the neighbours' states, so its weight in the filled states can be too high.", "These states are calculated without spin–orbit coupling, which would split Ba 5p and Te 5p.", "The remaining notes are on the crystal's structure and ground state.", "The gap in r²SCAN+rVV10 is typically 20 to 30% too narrow, by our tests.", "With spin–orbit coupling a gap in r²SCAN+rVV10 is usually too narrow, so it needn't be nearer the real one than the gap without."], "caution": "Some of these results are doubtful; see the notes after them.", "values": {"filled_shells": {"Ba 5p": {"electrons_per_atom": 6.0, "centre_eV": -13.31, "lower_mark_eV": -13.6, "upper_mark_eV": -12.7}, "Si 3p": {"electrons_per_atom": 2.5, "centre_eV": null, "lower_mark_eV": null, "upper_mark_eV": -2.7}, "Te 5s": {"electrons_per_atom": 1.8, "centre_eV": -10.44, "lower_mark_eV": -12.1, "upper_mark_eV": -6.8}, "Te 5p": {"electrons_per_atom": 4.9, "centre_eV": -1.86, "lower_mark_eV": -4.3, "upper_mark_eV": -0.6}}, "shares_within_0.3_eV_of_the_valence_band_top_percent": {"Te 5p": 92, "Ba 5d": 3, "Si 3p": 1, "Te 5s": 1, "the rest": 3}, "shares_within_0.3_eV_of_the_conduction_band_bottom_percent": {"Te 5p": 38, "Ba 5d": 15, "Te 5s": 3, "Si 3p": 2, "the rest": 42}, "shares_of_the_highest_filled_state_percent": {"Te 5p": 93, "Ba 5d": 3, "Si 3p": 2, "the rest": 2}, "shares_of_the_lowest_empty_state_percent": {"Te 5p": 42, "Ba 5d": 6, "Te 5s": 3, "the rest": 50}}, "structure": {"cell": {"a": 7.493, "b": 7.603, "c": 9.628, "beta": 108.83}, "sites": [["Ba", "2e", 0.2179, 0.25, 0.05], ["Ba", "2e", 0.278, 0.25, 0.5747], ["Si", "2e", 0.7909, 0.25, 0.2075], ["Te", "2e", 0.5927, 0.25, 0.3741], ["Te", "2e", 0.6252, 0.25, 0.9351], ["Te", "4f", 0.0091, 0.5075, 0.2699]], "relaxed_in": "r²SCAN+rVV10", "starting_structure": "a calculated one from the Materials Project"}, "ground_state": {"method": "r²SCAN+rVV10", "program": "our DFT code", "energy_above_hull_meV_per_atom": 3, "magnetic_order": "none"}, "notes_on_the_results": {"notes": ["Part of Si 3p lies far down, among the s bands, which pull its lower mark down to −10.6 eV, and can pull its centre too, which comes out at −5.11 eV, so neither is given as a value.", "The highest energy at which Ba 5p holds most of the states is −13.02 eV, and the next band begins 0.80 eV above that.", "The rest of the states lies in shells that aren't named, such as most elements' outer s, or in no orbital, as between the atoms. At the conduction-band bottom it is so large that the named shells are a poor description. Most metals' empty p shells aren't projected on, so their neighbours' counts and shares take in part of that weight.", "The remaining notes are on the crystal's structure and ground state.", "Learned potentials relaxed some other structures of this formula and put them higher, and DFT didn't calculate them, so one may still be lower."]}, "run_times": {"this_property": ["Our DFT code, r²SCAN+rVV10 single point with density of states, 2 runs (14 atoms, 48 k-points, 384-point k-mesh for the density of states): 43 to 54 s each on 16 vCPUs (AMD EPYC).", "Of these, the runs added for the analysis of the shells used 14 vCPU-minutes.", "Of these, the runs added for the analysis of the band edges used 11 vCPU-minutes."]}}